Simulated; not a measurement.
{"formula": "CsInPuSe3", "space_group": "P2_1/m", "property": "orbital make-up of the electronic states", "method": {"name": "r²SCAN+rVV10, with Löwdin's projections of the states", "program": "our DFT code", "known_error": "In our tests on 61 crystals, our DFT code and VASP agreed within 0.05 eV on a centre and 1 point on a share nine times in ten, but another choice of orbitals often changes a share by 10 to 60% of itself, and typically moves a centre by 0.1 eV, or by 0.3 for an early metal's d and 0.7 for a metal's p."}, "notes": ["Our DFT code projects the states on free atoms' orbitals, made orthogonal by Löwdin's method, and our own script averages over energy, so counts and shares are approximate.", "A shell's centre is the mean energy of the middle 80% of its filled states, over all its element's atoms, and its marks are the means around their 10% and 90% points. Its count includes its share of the bonds, so a formally empty shell has one too.", "Energies are from the Fermi level, and states are counted down to −12 eV, or −17 for Cs 5p, In 5s, In 5p, Pu 6d and Se 4p. A shell may have gaps between its marks, so its centre is a mean and needn't be a level. Weight in a distant band can pull a mark far out, and the centre too.", "In reality the 5f states of Pu are much changed by spin–orbit coupling and by correlation, which are left out, so their figures are only a rough guide.", "Densities of states are of both spins, and are converged to about 5%, except beside narrow peaks and in dips. Those at the Fermi level are averaged over about 0.1 eV, so beside a steep edge they take in its tail.", "The empty d shell of Cs isn't projected on, though those of Ca, Sr and Ba are. So the other atoms' figures take in part of that weight, and can read up to about a fifth higher than they would beside one of those three.", "The rest of the states lies in shells that aren't named, such as most elements' outer s, or in no orbital, as between the atoms. Most metals' empty p shells aren't projected on, so their neighbours' counts and shares take in part of that weight.", "The d shell of Pu is wide enough to take in part of the neighbours' states, so its weight in the filled states and at the Fermi level can be too high.", "These states are calculated without spin–orbit coupling, which would split Cs 5p, In 5p and Se 4p.", "The remaining notes are on the crystal's structure and ground state.", "A partly filled 5f shell has several states in r²SCAN, and a calculation can end in one that is up to 0.1 eV per atom above the lowest, with another gap and another ranking of the magnetic orders.", "r²SCAN puts the filled 5f levels of plutonium too high and the empty ones too low, which can close a gap, and then makes its magnetic order unreliable.", "r²SCAN+rVV10 can give a metal moments that are too large, or that the real one lacks, and can choose the wrong order."], "caution": "The crystal's structure or ground state is in some doubt; see the notes after the results.", "structure": {"cell": {"a": 9.164, "b": 4.081, "c": 11.488, "beta": 107.7}, "sites": [["Cs", "2e", 0.2416, 0.25, 0.2845], ["In", "2e", 0.1214, 0.25, 0.5723], ["Pu", "2e", 0.6511, 0.25, 0.1519], ["Se", "2e", 0.1116, 0.25, 0.8015], ["Se", "2e", 0.5808, 0.25, 0.8917], ["Se", "2e", 0.6701, 0.25, 0.41]], "relaxed_in": "r²SCAN+rVV10", "starting_structure": "a calculated one from the Alexandria database"}, "values": {"filled_shells": {"Cs 5p": {"electrons_per_atom": 6.0, "centre_eV": -9.06, "lower_mark_eV": -9.4, "upper_mark_eV": -8.8}, "In 5s": {"electrons_per_atom": 1.2, "centre_eV": -5.08, "lower_mark_eV": -9.0, "upper_mark_eV": -0.8}, "In 5p": {"electrons_per_atom": 1.7, "centre_eV": null, "lower_mark_eV": null, "upper_mark_eV": -1.1}, "Pu 6d": {"electrons_per_atom": 2.1, "centre_eV": null, "lower_mark_eV": null, "upper_mark_eV": -1.9}, "Pu 5f": {"electrons_per_atom": 5.2, "centre_eV": -1.2, "lower_mark_eV": -2.3, "upper_mark_eV": -0.3}, "Se 4p": {"electrons_per_atom": 4.6, "centre_eV": -2.57, "lower_mark_eV": -4.1, "upper_mark_eV": -1.4}}, "states_at_the_fermi_level_per_eV_per_atom": 0.41, "mean_states_per_eV_per_atom_in_ranges_from_the_fermi_level": {"−1.5 to 0 eV": 0.65, "−0.3 to 0 eV": 0.42, "0 to 0.3 eV": 0.29, "0 to 1.5 eV": 0.33}, "shares_at_the_fermi_level_percent": {"Pu 5f": 69, "Se 4p": 19, "In 5s": 5, "In 5p": 4, "Pu 6d": 1, "the rest": 2}, "states_at_the_fermi_level_per_eV_per_atom_of_its_element": {"In 5s": 0.12, "In 5p": 0.092, "Pu 6d": 0.037, "Pu 5f": 1.7, "Se 4p": 0.15}}, "ground_state": {"method": "r²SCAN+rVV10", "program": "our DFT code", "energy_above_hull_meV_per_atom": 77, "magnetic_order": "ferromagnetic", "kind_of_order_is_decided_in_this_method": false}, "notes_on_the_results": {"notes": ["Part of In 5p lies far down, among the s bands, which pull its lower mark down to −12.7 eV, and can pull its centre too, which comes out at −4.25 eV, so neither is given as a value.", "Part of Pu 6d lies far down, among the s bands, which pull its lower mark down to −12.7 eV, and can pull its centre too, which comes out at −4.62 eV, so neither is given as a value.", "Within 1.5 eV of the Fermi level the density of states, per eV and atom and averaged over about 0.1 eV, is highest (1.00) at −1.40 eV. Within 1.5 eV of the Fermi level it is lowest (0.068) at the upper end of that range.", "The remaining notes are on the crystal's structure and ground state.", "The ground state's moments on plutonium are the spins alone, without the orbital moments that spin–orbit coupling brings. The real moments on plutonium, and their order, may be quite different, or they may vanish.", "The magnetic order is undecided, since the lowest states are too close to rank with confidence."]}, "run_times": {"this_property": ["Our DFT code, r²SCAN+rVV10 single point with density of states (12 atoms, 144 k-points, 768-point k-mesh for the density of states, spin-polarised): 4.5 min on 16 vCPUs (Intel Xeon)."]}}